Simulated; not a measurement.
{"formula": "Ca2CuTeO6", "space_group": "P2_1/c", "property": "a calculation that gave no result", "of": {"calculation": "magnetocrystalline anisotropy", "settings": {"functional": "r2SCAN", "self-consistent": false}}, "method": {"name": "magnetocrystalline anisotropy, for the crystal as relaxed in r²SCAN+U (U = 3 eV on Cu)", "program": "dft"}, "notes": ["The remaining notes are on the crystal's structure and ground state.", "In our tests on ten oxides and oxychlorides of divalent Cu, the gap in r²SCAN with a U missed measured ones by 0.4 eV on average, and was from 1.0 too narrow to 0.4 too wide.", "r²SCAN+U can choose the wrong magnetic order, or give one to a crystal that really has none."], "structure": {"cell": {"a": 5.521, "b": 5.715, "c": 9.267, "beta": 126.46}, "sites": [["Ca", "4e", 0.2587, 0.0579, 0.7498], ["Cu", "2a", 0, 0, 0], ["Te", "2d", 0.5, 0, 0.5], ["O", "4e", 0.1548, 0.0344, 0.2496], ["O", "4e", 0.2599, 0.6818, 0.0457], ["O", "4e", 0.3713, 0.2182, 0.0498]], "relaxed_in": "r²SCAN+U (U = 3 eV on Cu)", "starting_structure": "a calculated one from the Alexandria database"}, "ground_state": {"method": "r²SCAN+U", "program": "dft", "energy_above_hull_meV_per_atom": 20, "magnetic_order": "antiferromagnetic"}, "notes_on_the_results": {"notes": ["The anisotropy is not settled, since second variation couldn't be solved, and self-consistent runs alone aren't made for an order of so low a symmetry. The finest k-mesh has 64 points, with a smearing of 0.05 eV."]}, "run_times": {"this_calculation": ["r²SCAN single point with force-theorem magnetic anisotropy, stopped by an error (20 atoms, 54 k-points, spin-polarised): 38 s on 16 vCPUs (AMD EPYC).", "r²SCAN single point, 2 runs (20 atoms, spin-polarised): 26 s (54 k-points) and 28 s (64 k-points) on 16 vCPUs (AMD EPYC).", "pymatgen, Ewald sums of magnetic dipoles: 1 s on 4 vCPUs (AMD EPYC).", "Together these used 25 vCPU-minutes."]}}